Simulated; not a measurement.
{"formula": "Mn3Al2Si3O12", "space_group": "Ia-3d", "property": "the elastic constants, and the bulk, shear and Young's moduli", "method": {"name": "small strains, starting from the crystal as relaxed in revTPSS", "program": "VASP 6.6.1", "run_in": "revTPSS", "as_run": ["VASP strained the relaxed crystal, in revTPSS."], "in_general": "The cell is strained slightly along each independent direction, its atoms are relaxed, and the elastic constants are read from the stresses, in the ground state's own method and magnetic order. The moduli are Hill's means for a dense polycrystal at 0 K. They say how a perfect crystal gives at first, and nothing of when it yields or breaks. Our DFT code, VASP or ABINIT gives the forces and stresses, and our own scripts fit the constants to them. Outside our DFT code they also relax the atoms, and they correct VASP's stress for its cutoff."}, "notes": ["VASP strained the relaxed crystal, in revTPSS."], "structure": {"cell": {"a": 11.641}, "sites": [["Mn", "24c", 0.125, 0, 0.25], ["Al", "16a", 0, 0, 0], ["Si", "24d", 0.375, 0, 0.25], ["O", "96h", 0.0347, 0.0484, 0.6521]], "relaxed_in": "revTPSS", "starting_structure": "a measured one from the Crystallography Open Database"}, "values": {"bulk_modulus_in_GPa": null, "shear_modulus_in_GPa": null, "Young's_modulus_in_GPa": null}, "notes_on_the_results": {"notes": ["Stiffness: no result. A strained cell's calculation didn't finish."]}, "run_times": {"this_calculation": ["The learned potential PET-OMat, finite-difference Hessian to precondition DFT's relaxation (80 atoms): 18 s on 4 vCPUs (AMD EPYC).", "VASP, revTPSS relaxation in a fixed cell for the elastic constants, unfinished (80 atoms, 3×3×3 k-mesh, spin-polarised): 5.0 h on 32 vCPUs (AMD EPYC).", "Together these used 160 vCPU-hours."]}}